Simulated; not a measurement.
{"formula": "Mg3HgSe4", "space_group": "Pmn2_1", "property": "electric field gradients and quadrupole couplings", "method": {"name": "r²SCAN+rVV10", "program": "dft", "known_error": "These runs use's own PAW data, which differ from the ground state's."}, "notes": ["The gradients are for atoms at rest. Vzz is the tensor's principal value of largest size. A coupling is the size of eQVzz/h, for the isotope's tabulated quadrupole moment Q (Stone, IAEA, INDC(NDS)-0833, 2021). A site's number counts its element's sites in the structure's order.", "Spin–orbit coupling is left out, which can move the gradients at and beside Hg. In our tests it moved some heavy elements' by next to nothing, and Bi's in Bi₂Se₃ by over half.", "We haven't compared a gradient at Hg with measurement, so the known error doesn't cover it.", "The remaining notes are on the crystal's structure and ground state.", "The gap in r²SCAN+rVV10 is typically 20 to 30% too narrow, by our tests."], "structure": {"cell": {"a": 8.466, "b": 7.33, "c": 6.896}, "sites": [["Mg", "2a", 0, 0.1674, 0], ["Mg", "4b", 0.2496, 0.3337, 0.4996], ["Hg", "2a", 0, 0.833, 0.5028], ["Se", "2a", 0, 0.1767, 0.372], ["Se", "2a", 0, 0.8342, 0.8905], ["Se", "4b", 0.2425, 0.3378, 0.8718]], "relaxed_in": "r²SCAN+rVV10", "starting_structure": "a calculated one from the Alexandria database"}, "values": {"sites": {"Mg1": {"Vzz_1e21_V_per_m2": -0.22, "asymmetry": 0.21, "isotope": "25Mg", "quadrupole_coupling_size_MHz": 1.04, "highest_NQR_line_MHz": 0.308}, "Mg2": {"Vzz_1e21_V_per_m2": -0.121, "asymmetry": 0.8, "isotope": "25Mg", "quadrupole_coupling_size_MHz": 0.58, "highest_NQR_line_MHz": 0.159}, "Hg": {"Vzz_1e21_V_per_m2": 0.53, "asymmetry": 0.74, "Vzz_axis": "towards a neighbouring Se", "isotope": "201Hg", "quadrupole_coupling_size_MHz": 4.99, "highest_NQR_line_MHz": 2.72}, "Se1": {"Vzz_1e21_V_per_m2": 12.6, "asymmetry": 0.0}, "Se2": {"Vzz_1e21_V_per_m2": 12.8, "asymmetry": 0.02}, "Se3": {"Vzz_1e21_V_per_m2": 13.0, "asymmetry": 0.02}}}, "ground_state": {"method": "r²SCAN+rVV10", "program": "dft", "energy_above_hull_meV_per_atom": 30, "magnetic_order": "none"}, "run_times": {"this_property": ["r²SCAN+rVV10 single point with electric field gradients (16 atoms, 96 k-points): 1.9 min on 4 vCPUs (Intel Xeon)."]}}